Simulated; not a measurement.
{"formula": "Zn2SnSe4", "space_group": "I-4", "property": "point defect", "of": {"defect": "interstitial Sn"}, "method": {"name": "r²SCAN+rVV10 supercell at one k-point, searched from several starting structures in PBEsol, corrected for its size, and set against HSE06's band edges", "program": "VASP 6.6.1, with our DFT code for the band edges and the permittivity, and pydefect 0.10.1 for the correction"}, "notes": ["Charges from +4 to 0 were calculated, in a supercell of 56 atoms whose images lie 11.2 Å apart. There, at one mean-value k-point, away from Γ, VASP relaxed 19 defect structures with PBEsol, and then, with r²SCAN+rVV10, the best at each charge that the defect held. A relaxation stops, often at its first step in the second functional, once it is predicted to gain under 4 meV more in the first or 8 meV in the second, and that gain is counted. One that runs out of steps may have up to 50 meV left. The size correction (after Kumagai and Oba) uses a static permittivity of 10.3 to 10.5 by axis.", "The remaining notes are on the crystal's structure and ground state.", "The gap in r²SCAN+rVV10 is typically 20 to 30% too narrow, by our tests.", "With spin–orbit coupling a gap in r²SCAN+rVV10 is usually too narrow, so it needn't be nearer the real one than the gap without."], "caution": "Some of these results are doubtful; see the notes after them.", "values": {"host_band_gap_eV": 1.77, "stable_charges": [4, 3, 2, 0], "further_charges_may_be_stable": true, "transition_levels": [{"charges": "+4/+3", "above_valence_band_eV": 0.19, "below_conduction_band_eV": 1.58}, {"charges": "+3/+2", "above_valence_band_eV": 0.35, "below_conduction_band_eV": 1.42}, {"charges": "+2/0", "above_valence_band_eV": 1.25, "below_conduction_band_eV": 0.52}], "formation_energy_with_fermi_level_at_valence_band_top_eV": {"+4": 0.06, "+3": 0.25, "+2": 0.6, "+1": 2.11, "0": 3.09}, "formation_energy_with_fermi_level_in_mid_gap_eV": 2.37, "growth_for_these_energies": {"favours_the_defect": "most", "chemical_potentials_from_elements_at_0_K_eV": {"Sn": -0.58}, "in_equilibrium_with": ["the phases into which the crystal would decompose, in its place", "solid SnSe₂ from the Materials Project", "solid SnSe from the Materials Project"]}, "opposite_growth": {"chemical_potentials_from_elements_at_0_K_eV": {"Sn": -1.33}, "in_equilibrium_with": ["the phases into which the crystal would decompose, in its place", "elemental Se", "solid SnSe₂ from the Materials Project"], "adds_to_formation_energy_eV": 0.75}, "unpaired_electrons": {"+4": 0, "+3": 1, "+2": 0, "0": 0}, "capture_of_a_carrier": {"charge_before": 0, "captures": "hole", "zero_phonon_line_eV": 0.98, "relaxation_energy_eV": 0.17, "mean_phonon_energy_meV": 18, "huang_rhys_factor": 9.0, "classical_barrier_to_nonradiative_capture_eV": 1.0, "emission_peak_if_radiative_eV": 0.81, "emission_width_at_300_K_eV": 0.22}}, "structure": {"cell": {"a": 5.586, "c": 11.244}, "sites": [["Zn", "2a", 0, 0, 0], ["Zn", "2c", 0, 0.5, 0.25], ["Sn", "2b", 0, 0, 0.5], ["Se", "8g", 0.2277, 0.2586, 0.8634]], "relaxed_in": "r²SCAN+rVV10", "starting_structure": "a calculated one from the Alexandria database"}, "ground_state": {"method": "r²SCAN+rVV10", "program": "our DFT code", "energy_above_hull_meV_per_atom": 27, "magnetic_order": "none"}, "notes_on_the_results": {"notes": ["Aligned by the mean electrostatic potential, HSE06's valence-band top lies 0.29 eV below r²SCAN+rVV10's, and its conduction-band bottom 0.23 eV above r²SCAN+rVV10's, whose gap is 1.25 eV with the supercell's settings. These values leave out spin–orbit coupling, which narrows the ground state's gap by 0.11 eV. Unless it is said below, a deep level stays put while those edges move, so its depth changes by that edge's shift.", "The level (+2/0) takes more than one electron at once (negative U), and there the charge +1 lies 0.27 eV higher.", "At a charge of +2, it has 4 Se at 2.73 to 2.98 Å. At a charge of +3, with one unpaired electron and 86% of the atoms' spin on one Sn and four Se, it has 4 Se at 2.68 Å. At a charge of +4, it has 4 Se at 2.54 Å. At a charge of 0, it has 5 Se at 2.55 to 3.05 Å and 2 Zn at 3.11 Å, and one Sn atom has moved 1.8 Å away from it.", "These energies put the crystal 27 meV per atom above its competing phases of other formulas, which is within the functional's error, so it is taken as level with them, which narrows the chemical potentials' range or fixes them. From its element at 0 K, whatever else that would form, it costs 0.58 eV less.", "At a charge of 0 the defect can capture a hole from the valence-band top, which frees 0.98 eV. The atoms then move, by 2.1 amu^½ Å in mass-weighted distance, and give 0.17 eV to phonons, so the emission peaks at 0.81 eV. Of that relaxation, 0.06 eV is the correction for the cell's size, mostly for the ions' polarisation beyond it. The motion and its forces are only those within the cell. By the forces that set off that motion, the phonons' mean energy is 18 meV, and so the Huang–Rhys factor is 9.0. That makes the band 0.13 eV wide at half its height in the cold, and 0.22 eV at 300 K. The two states' parabolas cross 1.00 eV up, which is the classical barrier to capture without light. Any error in HSE06's gap passes into these energies. This capture is at the level (+1/0), 0.98 eV above the valence-band top and 0.79 eV below the conduction-band bottom. That isn't among the levels above, since the state at a charge of +1 misses being stable by 0.27 eV where it comes nearest. In that state, with one unpaired electron and 51% of the atoms' spin on one Sn and two Se, it has 5 Se at 2.53 to 3.08 Å, and one Sn atom has moved 1.8 Å away from it. Stiff modes rule the phonons' mean energy, so the Huang–Rhys factor is a lower bound. In our tests in GaN, this method's emission peaks were 0.15 to 0.9 eV too low.", "No run was made at a negative charge, since the search stops where PBEsol shows no level of the defect's own for more electrons, so such a state isn't ruled out. That near the valence-band top, and at so high a charge, (+4/+3) may not lie in the gap at all, given the error of the correction for the cell's size.", "The size correction reaches 3.5 eV, so the energy at a charge of +4 and +3 is less sure. The level (+4/+3) lies inside r²SCAN's own valence band, and would leave the gap if it moved with that edge to HSE06's. The charge +3 is stable by only 0.08 eV, which is within this method's error, so it may not be stable at all. Each charge's spin was chosen at a k-point that splits degenerate levels, and in PBEsol unless another came close there, so a higher one may be the true one. Only its likeliest places were calculated, so a lower one may have been missed. Only the nearest neighbours are listed, so longer bonds may be left out.", "Another form of this crystal is 2 meV per atom lower, so this one may be unstable to a distortion that this supercell can't hold."], "on_the_method": {"known_error": "This sort of defect wasn't checked systematically, but donors' levels deeper than 0.1 eV were 0.4 eV from measured ones on average, and anion vacancies' 0.6 eV; formation energies were 0.5 eV off for Schottky and Frenkel pairs, nearly all in halides, and a like calculation of neutral oxygen vacancies was 0.8 eV off."}}, "run_times": {"this_property": ["Our DFT code, r²SCAN single point, 2 runs (7 atoms): 6 s (4×4×4 k-mesh) and 11 s (245 k-points) on 4 vCPUs (AMD EPYC).", "Our DFT code, r²SCAN single point with band energies, 3 runs (7 atoms): from 7 s (4×4×4 k-mesh, bands at 3 k-points) to 11 s (4×4×4 k-mesh, bands at 49 k-points) on 4 vCPUs (AMD EPYC), summing to 26 s.", "Our DFT code, HSE06 single point with band energies (7 atoms, 5×5×5 k-mesh, bands at 2 k-points): 86 s on 16 vCPUs (AMD EPYC).", "Our DFT code, r²SCAN DFPT Γ-point phonons, permittivity and Born charges with their ground state (7 atoms, 128 k-points, further k-points of its own for the field's response): 49 s on 16 vCPUs (AMD EPYC).", "pydefect, finite-size charge corrections, 20 runs: 2 to 3 s each on 4 vCPUs (AMD EPYC), summing to 41 s.", "Its runs, timed or not, include those on the perfect crystal, and any on an element, but not those behind its hull of competing phases."]}}